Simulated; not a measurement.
{"formula": "Li3LaSe3", "space_group": "R-3", "property": "band gap under pressure", "method": {"name": "r²SCAN, from cells of slightly less and more volume with the shape and atoms relaxed, at 0 K", "program": "dft", "known_error": "In our tests of r²SCAN on nine mostly stiff crystals without moments, the gap's dE/d ln V was on average 1.0 eV from the measured one and its dE/dP 7 meV per GPa, though a soft crystal's error per GPa can be many times that."}, "notes": ["The remaining notes are on the crystal's structure and ground state.", "The gap in r²SCAN is typically 20 to 30% too narrow, by our tests."], "caution": "Some of these results are doubtful; see the notes after them.", "structure": {"cell": {"a": 7.471, "c": 20.974}, "sites": [["Li", "18f", 0.0087, 0.3111, 0.1234], ["La", "6c", 0, 0, 0.3337], ["Se", "18f", 0.0034, 0.3592, 0.9139]], "relaxed_in": "r²SCAN", "starting_structure": "a calculated one from the Alexandria database"}, "values": {"gap_slope_with_pressure_meV_per_GPa": -29.4, "gap_slope_with_log_volume_eV": 1.09, "least_direct_gap_slope_with_log_volume_eV": 0.62, "hydrostatic_bulk_modulus_GPa": 36.9}, "ground_state": {"method": "r²SCAN", "program": "dft", "energy_above_hull_meV_per_atom": 26, "band_gap_eV": 3.03, "magnetic_order": "none"}, "notes_on_the_results": {"notes": ["With 2% less and more volume (steps of 0.02 in ln V), and the shape and atoms relaxed, the pressure changes by +0.77 and −0.71 GPa, which is a bulk modulus of 36.9 GPa. Each 1% of volume changes a by 0.37% and c by 0.26%.", "The r²SCAN gap changes by −22 meV when squeezed and by +21 meV when stretched, so dE/d ln V is 1.09 eV and dE/dP is −29.4 meV per GPa.", "The least direct gap changes by −13 meV when squeezed and by +12 meV when stretched, so its dE/d ln V is 0.62 eV and its dE/dP is −16.8 meV per GPa.", "A slope of under 1 eV in the volume is within the method's error, so even its sign is unsure."]}, "run_times": {"this_property": ["r²SCAN relaxation in a fixed cell, 5 runs (14 atoms, 5×5×5 k-mesh): from 8 s to 16 s (both of those: 3 steps) on 16 vCPUs (Intel Xeon), summing to 63 s.", "r²SCAN single point with band energies, 3 runs (14 atoms, 3×3×3 k-mesh, bands at 16 k-points): 10 to 16 s each on 4 vCPUs (Intel Xeon), summing to 42 s.", "Together these used 20 vCPU-minutes."]}}